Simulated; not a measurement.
{"property": "capture of carriers at a defect's level", "host": "4H-SiC", "formula": "SiC", "space_group": "P6_3mc", "defect": "Be on a site of Si next to N on a site of C", "symbol": "Be_Si–N_C", "level": "(0/-1)", "lies_on": "the hexagonal site of C and the hexagonal site of Si", "series": ["Capture at the levels of Be_Si–N_C in 4H-SiC", "Capture at the (0/-1) level of Be_Si in 4H-SiC, alone and with a neighbouring defect", "Capture at the (0/-1) level of N_C in 4H-SiC, alone and with a neighbouring defect"], "method": "Every value is calculated by DFT, and not measured, in our plane-wave PAW DFT code. Each is under its method's name: the screened hybrid HSE06; DD-r²SCAN, which is r²SCAN with a share of 1/ε∞ = 0.151 of unscreened exact exchange; the middle-range hybrid HISS; or plain r²SCAN, whose gap is too narrow. The cell has 160 sites, on r²SCAN's lattice, with a shifted 2×2×2 k-mesh and smooth cutoffs centred on 480 eV (HSE06 and HISS) and 510 eV (DD-r²SCAN and r²SCAN). Each charge's start came from a search of many sites, shapes and spins in r²SCAN and HSE06, on an earlier build. HSE06 relaxed those starts. To find two states that a downhill path joins, one charge's structure is then given the other charge and relaxed. Each method relaxed both states at those spins, and followed each along the line through the minima, with closed shells kept unpolarised. Lower electronic states were searched for at both minima's structures, and not at the other points. The points take a looser SCF tolerance than the default, which moved a test's energy by under 0.2 meV. Where the carrier leaves its orbital on the defect, the difference of the two curves is extended as a straight line. Levels have Kumagai and Oba's correction (Phys. Rev. B 89, 195205), and count from that method's own band edges. The ions beyond the cell are added, as a second vibration that a point charge displaces, to the relaxation energies, Huang–Rhys factors, light, barriers and cross-sections. Cross-sections follow Alkauskas, Yan and Van de Walle (Phys. Rev. B 90, 075202), on each method's anharmonic curves. All take HSE06's electron–phonon coupling with the bands within 26 meV of the edge, uncorrected for the cell's charge, and a point charge's Sommerfeld factor at HSE06's harmonic mean mass. That analysis is by our own code. There is no spin–orbit coupling, dispersion term, vibrational entropy or narrowing of the gap by vibrations.", "lab_check": {"result": "This kind missed most of the marks that were set before it was compared with measurements. Only its levels passed. The figures are HSE06's, mostly for Si, Ge and GaN, and no gate oxide or silicon nitride was checked.", "levels": "Passed in HSE06 and DD-r²SCAN, and missed in the other two. 55 of 57 were found, and missed by 0.13 eV on average (10% of the gap), and by up to 0.67. DD-r²SCAN's missed by 0.13, HISS's by 0.18 and r²SCAN's by 0.28. Differences within a host missed by 0.14 eV, which is 90% of their mean size, though those over 0.2 eV had the right sign in 93% of pairs. The only three in oxides (Ga₂O₃ and ZnO) were all about 0.4 eV too shallow (34 to 71% of their depth). HSE06's gaps of GaN and AlN are 8% too narrow, and the other hybrids' 5 to 16% too wide. Oxides' gaps may be further off.", "relaxation_energies": "Missed. 20 were too large by 0.17 eV on average (53% of the measured mean), as an offset and not a factor, and the other hybrids' were larger still. In GaN about 0.07 eV of that comes from how the measured ones are defined. Changes within a host were good to 28%, and those over 0.1 eV had the right sign in 96% of pairs. Ten phonon energies were 37% too low, largely as they leave out the ions beyond the cell.", "light": "Missed. All 16 energies were too low, by 0.45 eV on average (17%; DD-r²SCAN's missed by 12% and HISS's by 11%) and by up to 1.3 in ZnO, though changes over 0.2 eV within a host all had the right sign. Ten widths in GaN were within 11% on average, but their order was unreliable.", "cross_sections": "Missed badly. 30 of 44 got a value. The 16 that release under three times their relaxation energy were off by a median factor of 10, and by up to 10⁵. The other 14 were off by a median factor of about 6,000, and by up to 10¹⁰ or more, nearly all too low, as were all 7 at attractive centres.", "barriers": "Missed. The cross-sections' own had a value for only 11, which missed by 0.02 eV on average, or as much as their size. Of the 16 classical barriers on the curves, 8 were under 0.1 eV, and the rest were 0.12 to 2.3 eV. So a high barrier or a small cross-section here doesn't show that the real capture is slow."}, "known_error": "A random sample, of 69 levels of 25 defects, was repeated in HSE06 in a cell about twice as large, at one k-point. In gaps over 2 eV the levels moved by 0.3% of the gap on average, the relaxation energies by 1.5% of their mean and the barriers by 5% of theirs. In narrower gaps those were 1.3%, 7% and 27%, the last mostly in a few cases. Cross-sections typically moved under twofold, but at worst by over 10⁵ (in Ge). By the later, fuller set of those repeats, about one in nine distances between the minima, and one in seven Huang–Rhys factors, moved by 10% or more. Searching 26 crossings in all coordinates changed their barriers by about 20% of their mean, and lowered 5 by over 0.1 eV. In a small cell, VASP's HSE06 repeated 172 sums of the two relaxation energies to 0.3% of their mean in the wider gaps, and to 0.5% in the narrower. In one more it ended in another electronic state, and was 55% higher. A barrier that rests on an extended curve is rough. Searching 61 defects again, with three times the random moves, found a lower state at 7 of their 183 stable charges (4%).", "definitions": "Q is the mass-weighted distance along the straight line from the higher charge's minimum (x = 0) to the lower's (x = 1). A charge's relaxation energy is its energy at the other's structure above its own minimum. Its phonon energy is from the cell's curvature along Q about that minimum, and its Huang–Rhys factor counts the phonons in its relaxation. A barrier on the curves is the least classical energy at which the two states meet, with the carrier at its band's edge. Tunnelling or a crossing off the line can make a real activation energy far lower, and a repulsive centre's field adds to it. Marcus's is (released − λ)²/4λ, for the mean relaxation energy λ, where the two are within twofold. A capture is inverted if it releases more than the final charge's relaxation energy. Light's energies are vertical ones, between the level and that band's edge. They're given where they lie in the gap and both charges keep the carrier on the defect, and don't show that it glows. A width is at half height, for a Gaussian. It takes one vibration along the line for all those in the cell, and so is narrower than they would give wherever soft and stiff ones both take part. A cross-section is for direct capture by many phonons alone, into one final structure, and is the coefficient over √(3kT/m), with the density-of-states mass. It leaves out capture through excited or hydrogen-like states, other vibrations, Auger capture and light, so a real one can be far larger. The carrier is taken to be in its band, though many oxides trap holes by themselves. A host's atom between the sites, with an empty site beside it, has sometimes just swung aside by about 1 Å, with its bonds whole. A small v is a vacancy.", "band_gap_eV": {"HSE06": 3.14, "DD-r²SCAN": 3.5, "HISS": 3.68, "r²SCAN": 2.61}, "level_above_valence_band_eV": {"HSE06": 0.49, "DD-r²SCAN": 0.66, "HISS": 0.79, "r²SCAN": 0.22}, "distance_between_the_minima_u½Å": {"HSE06": 1.17, "DD-r²SCAN": 1.25, "HISS": 1.42, "r²SCAN": 0.93}, "longest_move_of_an_atom_Å": {"HSE06": 0.26, "DD-r²SCAN": 0.29, "HISS": 0.33, "r²SCAN": 0.21}, "part_of_each_relaxation_energy_from_ions_beyond_the_cell_eV": 0.09, "states": [{"charge": 0, "net_spin_μB": 1, "structure_in_HSE06": "One Be lies on a 4-fold site of Si, with 3 C at 1.81 to 2.24 Å and 1 N at 1.88 Å. One N lies on a 4-fold site of C, with 3 Si at 1.85 Å and 1 Be at 1.88 Å. Those two atoms are 1.88 Å apart.", "relaxation_is_a_rough_one_from_an_extended_curve_in": "HSE06, DD-r²SCAN, HISS and r²SCAN", "relaxation_energy_eV": {"HSE06": 0.46, "DD-r²SCAN": 0.51, "HISS": 0.74, "r²SCAN": 0.28}, "phonon_energy_meV": {"HSE06": 51, "DD-r²SCAN": 52, "HISS": 54, "r²SCAN": 42}, "Huang_Rhys_factor": {"HSE06": 8.0, "DD-r²SCAN": 8.8, "HISS": 13.0, "r²SCAN": 5.3}}, {"charge": -1, "net_spin_μB": 0, "structure_in_HSE06": "One Be lies on a 4-fold site of Si, with 3 C at 1.85 Å and 1 N at 2.09 Å. One N lies on a 4-fold site of C, with 3 Si at 1.82 Å and 1 Be at 2.09 Å. Those two atoms are 2.09 Å apart.", "relaxation_energy_eV": {"HSE06": 0.76, "DD-r²SCAN": 0.83, "HISS": 0.99, "r²SCAN": 0.53}, "phonon_energy_meV": {"HSE06": 74, "DD-r²SCAN": 74, "HISS": 74, "r²SCAN": 72}, "Huang_Rhys_factor": {"HSE06": 9.8, "DD-r²SCAN": 11.0, "HISS": 13.0, "r²SCAN": 6.8}}], "electron_capture": {"reaction": "Be_Si–N_C(0) + e⁻ → Be_Si–N_C(-1)", "centre": "neutral", "energy_released_eV": {"HSE06": 2.65, "DD-r²SCAN": 2.84, "HISS": 2.89, "r²SCAN": 2.39}, "Marcus's_barrier_eV": {"HSE06": 1.71, "DD-r²SCAN": 1.76, "HISS": 1.19, "r²SCAN": 2.44}, "emitted_light_eV": {"HSE06": 1.89, "DD-r²SCAN": 2.01, "HISS": 1.9, "r²SCAN": 1.87}, "its_width_at_0_K_eV": {"HSE06": 0.55, "DD-r²SCAN": 0.56, "HISS": 0.57, "r²SCAN": 0.52}, "doubts_on_the_cross_section": "In HSE06 the capture releases over three times its relaxation energy, where one vibration gives far too little, and other routes usually take over.", "direct_multiphonon_cross_section_at_300_K_cm²": {"HSE06": 5.8e-24, "DD-r²SCAN": "under 1e-24", "HISS": 6e-24, "r²SCAN": 6.5e-24}, "in_HSE06": {"coupling_eV_per_u½Å": 0.035, "coupling_taken_at": "Be_Si–N_C(0)", "Sommerfeld_factor_at_300_K": 1.0, "coefficient_at_300_K_cm³_per_s": 1.1e-16, "cross_section_cm²": {"150 K": 1.6e-24, "450 K": 3.7e-23}, "its_activation_energy_near_300_K_eV": 0.09}}, "hole_capture": {"reaction": "Be_Si–N_C(-1) + h⁺ → Be_Si–N_C(0)", "centre": "attractive", "energy_released_eV": {"HSE06": 0.49, "DD-r²SCAN": 0.66, "HISS": 0.79, "r²SCAN": 0.22}, "barrier_rests_on_an_extended_curve_in": "HSE06, DD-r²SCAN, HISS and r²SCAN", "barrier_on_the_curves_eV": {"HSE06": 0.0, "DD-r²SCAN": 0.02, "HISS": 0.0, "r²SCAN": 0.0}, "Marcus's_barrier_eV": {"HSE06": 0.01, "DD-r²SCAN": 0.0, "HISS": 0.0, "r²SCAN": 0.02}, "absorbed_light_that_frees_the_carrier_eV": {"HSE06": 1.25, "DD-r²SCAN": 1.49, "HISS": 1.78, "r²SCAN": 0.74}, "doubts_on_the_cross_section": "A value over 2.6e-14 cm² passes what s-wave scattering allows at 300 K, so it only shows that the capture is very fast.", "direct_multiphonon_cross_section_at_300_K_cm²": {"HSE06": 1.6e-12, "DD-r²SCAN": 1.3e-12, "HISS": 1.8e-12, "r²SCAN": 9.9e-13}, "its_range_among_the_hybrids_in_decades": 0.1, "in_HSE06": {"coupling_eV_per_u½Å": 0.15, "coupling_taken_at": "Be_Si–N_C(0)", "Sommerfeld_factor_at_300_K": 13.0, "coefficient_at_300_K_cm³_per_s": 1.4e-05, "cross_section_cm²": {"150 K": 3.2e-12, "450 K": 1e-12}, "its_activation_energy_near_300_K_eV": -0.03}}, "agreement_between_methods": {"the_level_lies": {"in the gap's lower half": "HSE06, DD-r²SCAN, HISS and r²SCAN"}, "the_lower_barrier_on_the_curves_is": {"the hole's": "HSE06, DD-r²SCAN, HISS and r²SCAN"}, "the_electron's_capture_is": {"inverted": "HSE06, DD-r²SCAN, HISS and r²SCAN"}, "the_hole's_capture_is": {"inverted": "HSE06, DD-r²SCAN and HISS", "not inverted": "r²SCAN"}, "range_of_λ_among_the_hybrids_as_percent_of_its_mean": 36}, "atoms_in_HSE06": {"orbital_that_takes_the_carrier": "By Löwdin's projections at x = 0.5 and one k-point, which can make like atoms differ, it has 43% on C3 (mostly p), 7% on C1 (mostly p), 6% on C2 (mostly p), 5% on C5 (mostly p) and 5% on C4 (mostly p), and 8% on the half of the atoms that is furthest from the defect.", "bonds_and_near_distances_that_change_most_Å_from_0_to_-1": ["C3–Be1 2.242 → 1.853", "Be1–N1 1.879 → 2.089", "C1–Be1 1.806 → 1.854", "C2–Be1 1.807 → 1.853", "Si3–N1 1.850 → 1.821", "Si2–N1 1.850 → 1.820"], "columns": "atom | place at x = 0, in Å from the defect's middle | move to x = 1, in Å | moments at x = 0 and 1, in μB | Bader charges likewise", "nearest_atoms": ["Be1 | 0.00 -0.10 -0.93 | 0.00 0.20 -0.17 | 0.06 0.00 | 1.67 1.67", "N1 | 0.00 0.10 0.93 | 0.00 0.01 0.05 | 0.01 0.00 | -2.40 -2.38", "C1 | -1.53 -0.76 -1.62 | -0.01 -0.02 -0.01 | 0.05 0.00 | -2.86 -2.88", "C2 | 1.53 -0.76 -1.62 | 0.01 -0.02 -0.01 | 0.05 0.00 | -2.86 -2.89", "Si1 | -1.53 -0.78 1.50 | 0.01 0.01 -0.01 | 0.00 0.00 | 2.91 2.92", "Si2 | 1.53 -0.78 1.50 | -0.02 0.01 -0.01 | 0.00 0.00 | 2.91 2.92", "Si3 | 0.00 1.86 1.50 | 0.00 0.00 0.00 | 0.00 0.00 | 2.91 2.92", "C3 | 0.00 2.01 -1.69 | 0.00 -0.13 0.06 | 0.45 0.00 | -2.38 -2.89", "Si4 | 0.00 1.87 -3.55 | 0.00 0.00 0.07 | 0.03 0.00 | 2.87 2.86"]}, "curves_in_HSE06": {"columns": "x | Q in u½Å | the cell's energy in eV above its own minimum, of Be_Si–N_C(0) | of Be_Si–N_C(-1). Brackets mark a point that the curve leaves out, as one charge's electrons are changing their state there or before it, and a dash one that wasn't obtained.", "points": ["-2.20 | -2.58 | 2.603 | 5.446", "-1.66 | -1.94 | 1.415 | 3.852", "-0.59 | -0.69 | 0.161 | 1.527", "0.00 | 0.00 | 0.000 | 0.669", "0.25 | 0.29 | 0.026 | 0.398", "0.50 | 0.59 | 0.097 | 0.189", "0.75 | 0.88 | 0.203 | 0.051", "1.00 | 1.17 | (0.305) | 0.000", "1.42 | 1.67 | (0.468) | 0.186", "1.74 | 2.04 | (0.893) | 0.650", "2.03 | 2.38 | (1.649) | 1.456", "2.30 | 2.69 | – | 2.665"]}, "host_crystal": {"primitive_cell_Å": ["3.0779 0.0000 0.0000", "-1.5390 2.6655 0.0000", "0.0000 0.0000 10.0772"], "supercell_matrix": [[0, 4, 0], [2, -1, -1], [-5, -2, 0]], "nearest_image_Å": 12.3, "means_over_directions_in_r²SCAN": {"optical_permittivity": 6.64, "static_permittivity": 10.0, "mean_longitudinal_optical_phonon_meV": 121}, "masses_of_one_band_and_valley_in_HSE06": {"electron": {"density_of_states": 0.35, "harmonic_mean": 0.34}, "hole": {"density_of_states": 1.6, "harmonic_mean": 0.68}}}, "run_times": ["HSE06 relaxation and search for lower electronic states in our DFT code, 3 runs (160 atoms): 24 to 31 s each on one H100.", "HSE06 in our DFT code: both charges' relaxations, the points of both curves, and the searches for lower electronic states (160 atoms): 239 s on one H100.", "HSE06 relaxation of the perfect supercell, and band edges in the primitive cell, in our DFT code (160 atoms): 14 s on one H200.", "HSE06 electron–phonon couplings with the band edges in our DFT code (160 atoms): 138 s on one H100.", "DD-r²SCAN in our DFT code: both charges' relaxations, the points of both curves, and the searches for lower electronic states (160 atoms): 295 s on one H100.", "DD-r²SCAN relaxation of the perfect supercell, and band edges in the primitive cell, in our DFT code (160 atoms): 15 s on one H200.", "HISS in our DFT code: both charges' relaxations, the points of both curves, and the searches for lower electronic states (160 atoms): 324 s on one H100.", "HISS relaxation of the perfect supercell, and band edges in the primitive cell, in our DFT code (160 atoms): 38 s on one H200.", "r²SCAN in our DFT code: both charges' relaxations, the points of both curves, and the searches for lower electronic states (160 atoms): 1,276 s on 32 vCPUs (Intel Xeon 6975P-C).", "r²SCAN relaxation of the perfect supercell, and band edges in the primitive cell, in our DFT code (160 atoms): 17 s on 32 vCPUs (AMD EPYC)."]}